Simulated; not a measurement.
{"formula": "YPt2Sn", "space_group": "P6_3/mmc", "property": "surface energy and work function", "of": {"face": "(1 0 -1 0)", "termination": "half a plane of Sn, with YPt2 at 1.31 Å beneath it as cut"}, "method": {"name": "r²SCAN on a slab", "program": "dft", "known_error": "In our r²SCAN tests, work functions were 0.2 eV too low on average and up to 0.7 (37 faces of 16 crystals), and five elements' mean surface energies within 21% of measurement; compounds' are untested."}, "notes": ["The surface stress is rough: in our test on one face of a metal, it went from 0.8 to 1.9 N/m with the mesh and the thickness.", "The cut leaves half of one plane on each side, and a face that ends in a whole plane can have very different values.", "The cut breaks 14.6 Pt–Sn (2.73 Å), 14.6 Y–Sn (3.46 Å), 9.7 Y–Pt (3.00 Å) and 4.9 Pt–Pt (3.07 Å) bonds per nm², for the two new faces together.", "The slab is bare and stoichiometric. A learned potential (PET-OMat) chose its cut and starting positions, from which r²SCAN relaxed it. A reconstruction may have been missed, and no other thickness was tried.", "The values leave out spin–orbit coupling."], "caution": "The crystal's structure or ground state is in some doubt; see the notes after the results.", "structure": {"cell": {"a": 4.526, "c": 9.097}, "sites": [["Y", "2c", "1/3", "2/3", 0.25], ["Pt", "4f", "1/3", "2/3", 0.5882], ["Sn", "2a", 0, 0, 0]], "relaxed_in": "r²SCAN", "starting_structure": "a calculated one from the Materials Project", "slab": {"atoms": 24, "thickness_A": 11.8, "surface_cell": {"a": 4.53, "b": 9.1, "gamma": 90.0}}}, "values": {"surface_energy_J_per_m2": 1.45, "work_function_eV": 4.07, "tensile_surface_stress_averaged_over_directions_N_per_m": 1.4, "outer_atoms_move_out_from_slab_middle_A": {"Sn": 0.04}}, "ground_state": {"method": "r²SCAN", "program": "dft", "energy_above_hull_meV_per_atom": 0, "magnetic_order": "none"}, "notes_on_the_results": {"notes": ["Another cut of this face gives 1.43 J/m², as the mean of its two sides.", "The remaining notes are on the crystal's structure and ground state.", "Learned potentials relaxed some other structures of this formula and put them higher, and DFT didn't calculate them, so one may still be lower."]}, "run_times": {"this_property": ["The learned potential PET-OMat, first guess at the structure, which DFT may not use (8 atoms): 11 s on 4 vCPUs (AMD EPYC).", "The learned potential PET-OMat, screening and relaxations of candidate slabs, 4 runs (at most 112 atoms): from 29 s (1 face) to 3.9 min (13 faces) on 16 vCPUs (AMD EPYC), summing to 6.0 min.", "r²SCAN relaxation in a fixed cell, 5 runs (cell with vacuum): from 18 s (16 atoms, 64 k-points, 5 steps) to 2.3 min (32 atoms, 40 k-points, 6 steps) on 16 vCPUs (AMD EPYC), summing to 5.3 min.", "r²SCAN single point, 6 runs: from 24 s (16 atoms, 144 k-points, cell with vacuum) to 73 s (32 atoms, 84 k-points, cell with vacuum) on 16 vCPUs (AMD EPYC), summing to 4.7 min.", "r²SCAN single point, 3 runs (8 atoms): from 17 s (1,152 k-points) to 57 s (1,224 k-points) on 4 vCPUs (AMD EPYC), summing to 2.2 min.", "Together these used 4.4 vCPU-hours.", "These runs were for 5 cuts of its faces together."]}}